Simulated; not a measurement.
{"series": "Guests put into the same voids of amorphous NbN, in which only the guest changes", "guest": "Ti", "host": "amorphous NbN", "what": "One extra Ti atom, put in turn into each cell's roomiest void and the roomiest that lies 4.5 Å or more from that, and the lowest way that was found out of the place in which it comes to rest. That can be the site of a host atom, which it has pushed away. These are single hops, often uphill or with neighbours moving too, and not a path across the film.", "method": "Plane-wave PAW DFT in our DFT code, in neutral cells at the host's own lattice, with a Gaussian smearing of 0.1 eV and no vibrational terms. r²SCAN relaxed the atoms to about 0.025 eV/Å, and ran climbing-image elastic bands to 0.06, at the one k-point (¼, ¼, ¼) and without the program's default test that a top has only one unstable direction. Its energies are single points with a search for lower electronic states, on a shifted 2×2×2 mesh, with a smooth cutoff centred on 510 eV, and are extrapolated to no smearing. PBEsol and RPBE have the same structures, scaled to the host's volume in that functional, with no relaxation or search of their own, so a very low barrier can come out negative. They start from r²SCAN's state, or for a foreign guest from V to Ni afresh, with a moment on it.", "search": "The learned potential PET-MAD-S 1.6 let the guest fall, up to six times, to any lower state that it found within 2 Å or behind a barrier under 0.3 eV. It then pulled it in up to 16 directions until it rested in a well 2 Å or more away, and relaxed up to six of those paths. r²SCAN ran up to four of the lowest. From r²SCAN's start, another learned potential then made bands to up to 32 points around the guest, and r²SCAN ran up to three of the lowest. Where r²SCAN met a lower start, both searches proposed again from there, for up to six rounds in all. r²SCAN's lowest band from the last start that moves the guest 1.8 Å or more is given, with any that ends in a well preferred.", "definitions": "The solution energy is the cell's with the guest, less the host's and that of an atom of the guest's element. Where the host relaxed to a lower state once the guest was taken out, that state is the reference (host_settled_by_eV). The barrier is the path's top over its start, and the top over the element is the sum of those two. Any settling of the glass along the path counts in its top and end. Where the guest's resting place includes the chief moves of a still lower state, which the same cell reached once a guest was taken out in another run, that one is the reference (host_settled_in_another_run_by_eV). An element's reference is its crystal, relaxed in each functional: hexagonal close-packed Ti. A rate is (kT/h) exp(−barrier/kT), with that prefactor assumed, for a guest that is already at the start. It ignores the hop back, and so is no rate of diffusion. Neighbours lie within 0.45 Å of the sum of the two covalent radii. Charges and volumes are Bader's, and are null where the program warned of unstable basins at or beside the guest, and for Be, whose charges proved erratic. Moments are Hirshfeld's, and in a host that is otherwise no magnet a small one on the cell alone may be an artefact. atoms_near lists those within 3.6 Å of the guest, by their x, y and z from it in Å. band is at the one k-point, and gives each image's distance of the guest from its start in Å, and its energy in eV. Of the other bands, an unfinished one was usually stopped as too high, so its top is no saddle, and one to no well ends under 0.05 eV below its top. band's_warnings are the program's own codes. estimated_change_at_a_relaxed_volume_eV comes from the pressures and the bulk modulus, and isn't included in any value.", "lab_check": "This missed its check. It rests on three loose measurements of Cu's activation energy, with a mark of 25% on average. The last probably includes the energy of solution, and our mean top over the element is 58% under it. We found no value that we could use for amorphous Ta–N, Ta–Si–N, Ti–Si–N, W–N or a carbide. In 32 scored cases in metallic glasses the same barrier was on average 53% off, and too low in all. So these single hops' barriers and rates shouldn't be taken for those of long-range diffusion. No solution energy was checked.", "known_errors": "Sites differ, so in nitrides and carbides a case's mean solution energy has a standard error of about 0.24 eV (34% of its typical size), and its mean barrier one of 0.23 eV (18%). In other hosts those are 0.16 eV (26%) and 0.18 eV (16%). A missed path leaves a barrier too high, and a missed site leaves a solution energy too high and usually its barrier too low. A settling of the glass that no run exposed counts as binding, and leaves a solution energy too low. The later rounds of the search lowered the first round's top by over 0.1 eV in 161 of 791 voids. In 5% of hops the motion across the top is chiefly the host's, so the barrier of the guest's own step may differ. In 15 cases, a search twice as hard from another seed moved 90 solution energies by a mean of 0.24 eV (31% of their mean size): 22 down and 14 up by over 0.1 eV, and at worst by 2.0. It moved 88 barriers by a mean of 0.29 eV (22% of their mean size): 22 down and 24 up by over 0.1 eV, and at worst by 2.5. It moved those 15 cases' mean barriers by a mean of 0.16 eV (12% of their mean size). Going from the one k-point to the mesh moved 1309 barriers of voids and vacancies by a mean of 0.05 eV (5% of their mean size), and a 3×3×3 mesh then moved 16 voids' barriers by a mean of 0.02 eV (1% of their mean size). VASP's r²SCAN, on the same structures, differed from 23 barriers by a mean of 0.005 eV (0.5% of their mean size). The test of a top's order left 13 voids' barriers unchanged, 12 of them in metallic glasses. Three more, in trial cells of nitrides, gave no comparison, as the repeat found a lower start. No larger cell was tried.", "the_host": {"cells": "3 periodic cells with no surface, chosen from four or five for a low energy and no strong Bragg peak, though so small a cell can be partly ordered or demixed. Learned potentials quenched them from the melt (NEP89, under 1 GPa, at about 100 K/ps; PET-MAD-S 1.6 at about 200 K/ps), with springs to keep hot anions from pairing. The learned PET-MAD-S 1.6 annealed each briefly and kept whichever of 500 or more local disturbances, swaps of unlike atoms among them, lowered it, and r²SCAN relaxed it to about zero stress. Such a glass can still settle further, and a deposited film can be more porous, less pure or crystalline.", "atoms_in_a_cell": {"N": 56, "Nb": 56}, "in_r²SCAN_without_spin": {"density_g_cm3": 7.47, "one_cell's_rough_bulk_modulus_GPa": 240, "states_at_the_Fermi_level_per_eV_and_atom": 0.36, "mean_Bader_charges_e": {"N": -1.64, "Nb": 1.64}}}, "over_the_voids": {"solution_energy_eV": {"count": 6, "mean": {"PBEsol": -1.71}, "r²SCAN's_range": [-2.14], "r²SCAN's_standard_error": 0.26, "methods'_agreement_beyond_0.05_eV": {"on_each_member's_sign": {"agree": 6, "disagree": 0}, "on_each_pair's_order": {"agree": 14, "disagree": 0, "too_close_to_tell": 1}}}, "barrier_eV": {"count": 6, "mean": {"r²SCAN": 1.46, "PBEsol": 1.48, "RPBE": 1.32}, "r²SCAN's_range": [0.51], "r²SCAN's_standard_error": 0.37, "methods'_agreement_beyond_0.05_eV": {"on_each_member's_sign": {"agree": 6, "disagree": 0}, "on_each_pair's_order": {"agree": 15, "disagree": 0}}}, "top_over_the_element_eV": {"count": 6, "mean": {"r²SCAN": 0.09, "PBEsol": -0.23, "RPBE": 0.22}, "r²SCAN's_range": [-0.92], "methods'_agreement_beyond_0.05_eV": {"on_each_member's_sign": {"agree": 5, "disagree": 1}, "on_each_pair's_order": {"agree": 14, "disagree": 1}}}}, "voids": [{"cell": 1, "solution_energy_eV": {"r²SCAN": -1.88, "PBEsol": -2.1, "RPBE": -1.51}, "barrier_eV": {"r²SCAN": 2.3, "PBEsol": 2.22, "RPBE": 2.15}, "top_over_the_element_eV": {"r²SCAN": 0.42, "RPBE": 0.64}, "end_over_start_eV": {"r²SCAN": 1.76, "PBEsol": 1.66, "RPBE": 1.63}, "log10_of_the_hop's_rate_per_s": {"100 °C": {"r²SCAN": -18.2, "PBEsol": -17.0, "RPBE": -16.1, "spread": 2.1}, "400 °C": {"r²SCAN": -4.1, "PBEsol": -3.4, "RPBE": -2.9, "spread": 1.2}}, "in_r²SCAN": {"start's_distance_from_the_void_Å": 0.4, "at_the_start": {"neighbours": {"N": {"count": 5, "shortest_Å": 1.96, "mean_Å": 2.19}, "Nb": {"count": 10, "shortest_Å": 2.76, "mean_Å": 2.96}}, "charge_e": 1.41, "volume_Å³": 9.0, "moment_μB": 0.0}, "host_atoms_displaced_over_1_Å_at_the_start": {}, "rise_in_the_cell's_pressure_on_insertion_GPa": 0.85, "estimated_change_at_a_relaxed_volume_eV": {"solution_energy": -0.02, "barrier": -0.03}, "at_the_top": {"neighbours": {"N": {"count": 4, "shortest_Å": 1.89, "mean_Å": 2.11}, "Nb": {"count": 9, "shortest_Å": 2.69, "mean_Å": 3.16}}, "charge_e": 1.67, "volume_Å³": 9.4, "moment_μB": 0.0, "atoms_near": "N -1.01 -0.37 1.55; N 0.72 1.75 0.39; N -0.03 -1.39 -1.36; Nb 2.06 -1.52 -0.80; N 2.63 0.01 0.58; Nb -0.74 1.74 2.10; Nb 2.32 1.32 -1.05; N -2.54 0.89 -1.22; Nb -1.97 -1.03 -2.05; Nb 0.71 -0.39 -3.10; N 1.03 0.63 2.98; Nb -1.84 -2.28 1.38; N -0.77 2.98 -1.70; Nb 2.29 1.92 1.86; Nb -3.49 0.11 0.47; Nb -0.24 -1.10 3.38; N -3.04 -1.82 -0.40"}, "moving_most_across_the_top": "the guest", "at_the_end": {"neighbours": {"N": {"count": 5, "shortest_Å": 1.9, "mean_Å": 2.14}, "Nb": {"count": 9, "shortest_Å": 2.57, "mean_Å": 3.09}}, "charge_e": 1.65, "volume_Å³": 9.1, "moment_μB": 0.0}, "jump_Å": 2.14, "neighbours_left_behind": 7, "other_atoms_that_moved_over_1_Å": ["Nb 1.8", "N 1.3"], "band": [[0.0, 0.0], [0.1, 0.17], [0.2, 0.74], [0.3, 0.93], [0.8, 1.35], [1.5, 2.24], [1.9, 1.89], [2.1, 1.73]], "other_bands'_tops_eV": ["2.36", "4.29 (unfinished)", "5.37 (unfinished)"], "moved_with_spin": false, "rise_in_the_cell's_pressure_from_start_to_top_GPa": 0.75}}, {"cell": 1, "end_over_start_eV": {"PBEsol": -0.03, "RPBE": -0.04}, "log10_of_the_hop's_rate_per_s": {"100 °C": {"r²SCAN": -23.2, "PBEsol": -21.7, "RPBE": -17.7, "spread": 5.5}, "400 °C": {"r²SCAN": -6.9, "PBEsol": -6.0, "RPBE": -3.8, "spread": 3.1}}, "in_r²SCAN": {"start's_distance_from_the_void_Å": 0.4, "at_the_start": {"neighbours": {"N": {"count": 5, "shortest_Å": 1.95, "mean_Å": 2.11}, "Nb": {"count": 10, "shortest_Å": 2.75, "mean_Å": 2.97}}, "charge_e": 1.53, "volume_Å³": 8.5, "moment_μB": 0.0}, "host_atoms_displaced_over_1_Å_at_the_start": {}, "rise_in_the_cell's_pressure_on_insertion_GPa": 1.64, "estimated_change_at_a_relaxed_volume_eV": {"solution_energy": -0.05, "barrier": -0.09}, "at_the_top": {"neighbours": {"N": {"count": 4, "shortest_Å": 1.99, "mean_Å": 2.09}, "Nb": {"count": 8, "shortest_Å": 2.49, "mean_Å": 3.09}}, "charge_e": 1.58, "volume_Å³": 9.8, "moment_μB": 0.3, "cell's_moment_μB": 0.4, "moment's_size_in_each_method_μB": {"r²SCAN": 0.3, "PBEsol": 0.0, "RPBE": 0.0}}, "moving_most_across_the_top": "the guest", "at_the_end": {"neighbours": {"N": {"count": 7, "shortest_Å": 2.08, "mean_Å": 2.27}, "Nb": {"count": 11, "shortest_Å": 2.8, "mean_Å": 3.15}}, "charge_e": 1.78, "volume_Å³": 8.4, "moment_μB": 0.0}, "jump_Å": 3.21, "neighbours_left_behind": 8, "other_atoms_that_moved_over_1_Å": ["Nb 2.8"], "band": [[0.0, 0.0], [0.1, 0.92], [0.0, 1.69], [0.1, 1.6], [0.1, 0.77], [0.2, 1.6], [0.8, 2.4], [1.6, 2.73], [2.6, 1.22], [3.2, 0.62], [3.2, -0.03]], "other_bands'_tops_eV": ["4.15", "4.22", "4.22 (unfinished)", "4.69 (unfinished)"], "moved_with_spin": false, "rise_in_the_cell's_pressure_from_start_to_top_GPa": 1.18}}, {"cell": 2, "doubts": ["Some of these results are doubtful; see the notes after them."], "solution_energy_eV": {"r²SCAN": -2.14, "PBEsol": -2.49, "RPBE": -1.72}, "barrier_eV": {"r²SCAN": 1.71, "PBEsol": 1.62, "RPBE": 1.6}, "top_over_the_element_eV": {"r²SCAN": -0.43, "PBEsol": -0.87, "RPBE": -0.12}, "end_over_start_eV": {"r²SCAN": 1.68, "PBEsol": 1.65, "RPBE": 1.5}, "log10_of_the_hop's_rate_per_s": {"100 °C": {"r²SCAN": -10.2, "PBEsol": -8.9, "RPBE": -8.7, "spread": 1.5}, "400 °C": {"r²SCAN": 0.4, "PBEsol": 1.1, "RPBE": 1.2, "spread": 0.8}}, "host_settled_in_another_run_by_eV": {"r²SCAN": 0.34}, "in_r²SCAN": {"start's_distance_from_the_void_Å": 0.6, "at_the_start": {"neighbours": {"N": {"count": 5, "shortest_Å": 1.96, "mean_Å": 2.13}, "Nb": {"count": 10, "shortest_Å": 2.75, "mean_Å": 3.2}}, "charge_e": 1.78, "volume_Å³": 9.0, "moment_μB": 0.0}, "host_atoms_displaced_over_1_Å_at_the_start": {"Nb": 1}, "rise_in_the_cell's_pressure_on_insertion_GPa": 0.06, "estimated_change_at_a_relaxed_volume_eV": {"solution_energy": 0.0, "barrier": -0.01}, "at_the_top": {"neighbours": {"N": {"count": 3, "shortest_Å": 1.94, "mean_Å": 1.97}, "Nb": {"count": 8, "shortest_Å": 2.67, "mean_Å": 3.13}}, "charge_e": 1.49, "volume_Å³": 10.8, "moment_μB": 0.0, "atoms_near": "N -1.20 -0.87 1.25; N 1.77 0.40 -0.77; N -1.29 0.78 -1.31; Nb 0.51 0.81 -2.49; Nb -2.34 -1.27 -0.73; Nb 0.22 -0.22 2.76; N 1.63 1.24 2.04; Nb 2.73 -0.19 0.99; N -1.78 1.94 1.54; Nb -2.64 2.02 -0.31; Nb 0.61 -2.76 -1.84; N 1.80 -1.45 2.58"}, "moving_most_across_the_top": "the guest", "at_the_end": {"neighbours": {"N": {"count": 3, "shortest_Å": 1.99, "mean_Å": 2.1}, "Nb": {"count": 9, "shortest_Å": 2.61, "mean_Å": 2.95}}, "charge_e": 1.23, "volume_Å³": 10.5, "moment_μB": 0.0}, "jump_Å": 2.13, "neighbours_left_behind": 8, "other_atoms_that_moved_over_1_Å": [], "band": [[0.0, 0.0], [0.0, 0.25], [0.1, 0.23], [0.1, 0.19], [0.2, 0.6], [0.9, 1.59], [1.6, 1.28], [1.7, 1.26], [1.6, 1.41], [2.0, 1.48], [2.1, 1.5]], "band's_warnings": ["neb_end_point"], "other_bands'_tops_eV": ["1.59", "1.59", "2.34 (unfinished)", "2.78 (unfinished)", "2.86 (unfinished)", "6.18 (unfinished)"], "moved_with_spin": false, "rise_in_the_cell's_pressure_from_start_to_top_GPa": 0.25}, "notes_on_the_results": {"doubts": ["The end lies under 0.05 eV below the top, on the band or in the single points, so the guest may fall straight back."]}}, {"cell": 2, "doubts": ["Some of these results are doubtful; see the notes after them."], "solution_energy_eV": {"r²SCAN": -1.43, "PBEsol": -1.75, "RPBE": -1.14}, "barrier_eV": {"r²SCAN": 0.51, "PBEsol": 0.46, "RPBE": 0.3}, "top_over_the_element_eV": {"r²SCAN": -0.92, "PBEsol": -1.29, "RPBE": -0.84}, "end_over_start_eV": {"r²SCAN": -0.39, "PBEsol": -0.28}, "log10_of_the_hop's_rate_per_s": {"100 °C": {"r²SCAN": 6.0, "PBEsol": 6.6, "RPBE": 8.8, "spread": 2.8}, "400 °C": {"r²SCAN": 9.3, "PBEsol": 9.7, "RPBE": 10.9, "spread": 1.6}}, "host_settled_by_eV": {"r²SCAN": 1.0}, "in_r²SCAN": {"start's_distance_from_the_void_Å": 0.5, "at_the_start": {"neighbours": {"N": {"count": 4, "shortest_Å": 2.07, "mean_Å": 2.15}, "Nb": {"count": 10, "shortest_Å": 2.65, "mean_Å": 3.08}}, "charge_e": 1.31, "volume_Å³": 11.4, "moment_μB": 0.0}, "host_atoms_displaced_over_1_Å_at_the_start": {"Nb": 1}, "rise_in_the_cell's_pressure_on_insertion_GPa": 0.5, "estimated_change_at_a_relaxed_volume_eV": {"solution_energy": 0.03, "barrier": 0.01}, "at_the_top": {"neighbours": {"N": {"count": 4, "shortest_Å": 2.02, "mean_Å": 2.31}, "Nb": {"count": 10, "shortest_Å": 2.72, "mean_Å": 3.12}}, "charge_e": 1.29, "volume_Å³": 11.8, "moment_μB": 0.0}, "moving_most_across_the_top": "the guest", "at_the_end": {"neighbours": {"N": {"count": 4, "shortest_Å": 2.13, "mean_Å": 2.17}, "Nb": {"count": 9, "shortest_Å": 2.63, "mean_Å": 3.11}}, "charge_e": 1.45, "volume_Å³": 11.1, "moment_μB": 0.0}, "jump_Å": 2.29, "neighbours_left_behind": 8, "other_atoms_that_moved_over_1_Å": ["N 1.2"], "band": [[0.0, 0.0], [0.0, 0.14], [0.1, 0.32], [0.7], [0.9, 0.57], [1.0, 0.6], [1.0, 0.25], [1.0, 0.14], [1.6, 0.23], [2.3, -0.46]], "other_bands'_tops_eV": ["0.68", "3.88 (unfinished)", "4.56 (unfinished)"], "moved_with_spin": false, "rise_in_the_cell's_pressure_from_start_to_top_GPa": 0.27}, "notes_on_the_results": {"doubts": ["The host settled by 1.0 eV around this guest, so its cell is no longer quite the one that other guests met."]}}, {"cell": 3, "solution_energy_eV": {"PBEsol": -0.84, "RPBE": -0.33}, "barrier_eV": {"r²SCAN": 0.7, "PBEsol": 0.63, "RPBE": 0.57}, "top_over_the_element_eV": {"r²SCAN": 0.1, "PBEsol": -0.22, "RPBE": 0.24}, "end_over_start_eV": {"r²SCAN": -0.55, "PBEsol": -0.41, "RPBE": -0.57}, "log10_of_the_hop's_rate_per_s": {"100 °C": {"r²SCAN": 3.4, "PBEsol": 4.4, "RPBE": 5.2, "spread": 1.8}, "400 °C": {"r²SCAN": 7.9, "PBEsol": 8.5, "RPBE": 8.9, "spread": 1.0}}, "in_r²SCAN": {"start's_distance_from_the_void_Å": 1.3, "at_the_start": {"neighbours": {"N": {"count": 5, "shortest_Å": 2.05, "mean_Å": 2.15}, "Nb": {"count": 8, "shortest_Å": 2.44, "mean_Å": 2.95}}, "charge_e": 1.53, "volume_Å³": 9.0, "moment_μB": 0.0}, "host_atoms_displaced_over_1_Å_at_the_start": {}, "rise_in_the_cell's_pressure_on_insertion_GPa": 1.13, "estimated_change_at_a_relaxed_volume_eV": {"solution_energy": -0.03, "barrier": 0.01}, "at_the_top": {"neighbours": {"N": {"count": 4, "shortest_Å": 1.91, "mean_Å": 2.03}, "Nb": {"count": 10, "shortest_Å": 2.73, "mean_Å": 3.17}}, "charge_e": 1.72, "volume_Å³": 9.0, "moment_μB": 0.0}, "moving_most_across_the_top": "Nb, 3.0 Å from the guest", "at_the_end": {"neighbours": {"N": {"count": 5, "shortest_Å": 1.94, "mean_Å": 2.02}, "Nb": {"count": 8, "shortest_Å": 2.71, "mean_Å": 3.01}}, "charge_e": 1.8, "volume_Å³": 7.9, "moment_μB": 0.0}, "jump_Å": 3.31, "neighbours_left_behind": 11, "other_atoms_that_moved_over_1_Å": ["Nb 1.9"], "band": [[0.0, 0.0], [0.9, 0.47], [1.3, 0.14], [1.0, 0.42], [1.0, 0.76], [0.9, 0.44], [1.1, 0.23], [1.6, -0.03], [1.7, 0.27], [2.6, 0.45], [3.3, -0.43]], "other_bands'_tops_eV": ["1.72", "2.28 (unfinished)", "2.48 (unfinished)", "4.16 (unfinished)", "4.19 (unfinished)"], "moved_with_spin": false, "rise_in_the_cell's_pressure_from_start_to_top_GPa": -0.41}}, {"cell": 3, "barrier_eV": {"PBEsol": 1.41, "RPBE": 1.03}, "end_over_start_eV": {"r²SCAN": -0.16, "PBEsol": 0.55, "RPBE": -0.15}, "log10_of_the_hop's_rate_per_s": {"100 °C": {"r²SCAN": 0.8, "PBEsol": -6.2, "RPBE": -1.1, "spread": 7.0}, "400 °C": {"r²SCAN": 6.4, "PBEsol": 2.6, "RPBE": 5.4, "spread": 3.8}}, "in_r²SCAN": {"start's_distance_from_the_void_Å": 0.2, "at_the_start": {"neighbours": {"N": {"count": 5, "shortest_Å": 1.97, "mean_Å": 2.17}, "Nb": {"count": 10, "shortest_Å": 2.61, "mean_Å": 2.94}}, "charge_e": 1.39, "volume_Å³": 8.8, "moment_μB": 0.0, "atoms_near": "N 1.10 0.07 -1.63; N -0.43 -2.02 -0.34; N -1.74 0.78 0.98; N 0.84 1.58 1.26; N -1.70 -0.05 -1.76; Nb -2.34 -1.15 0.10; Nb 0.41 -2.22 1.58; Nb -0.83 2.64 0.48; Nb 2.08 1.79 -0.69; Nb -0.29 0.34 2.81; Nb -0.25 -1.57 -2.39; Nb -0.47 1.53 -2.43; Nb 2.78 -1.11 -0.74; N -1.44 -1.51 2.27; Nb 2.38 0.31 2.06; N 0.20 2.98 -1.15; Nb -3.13 1.39 -0.74"}, "host_atoms_displaced_over_1_Å_at_the_start": {}, "rise_in_the_cell's_pressure_on_insertion_GPa": 1.34, "estimated_change_at_a_relaxed_volume_eV": {"solution_energy": -0.04, "barrier": -0.04}, "at_the_top": {"neighbours": {"N": {"count": 4, "shortest_Å": 1.9, "mean_Å": 2.21}, "Nb": {"count": 9, "shortest_Å": 2.67, "mean_Å": 3.05}}, "charge_e": 1.35, "volume_Å³": 10.3, "moment_μB": 0.0}, "moving_most_across_the_top": "the guest", "at_the_end": {"neighbours": {"N": {"count": 4, "shortest_Å": 1.99, "mean_Å": 2.03}, "Nb": {"count": 10, "shortest_Å": 2.51, "mean_Å": 3.1}}, "charge_e": 1.51, "volume_Å³": 9.2, "moment_μB": 0.0}, "jump_Å": 2.71, "neighbours_left_behind": 9, "other_atoms_that_moved_over_1_Å": [], "band": [[0.0, 0.0], [0.1, 0.11], [0.1, 0.3], [0.4, 0.74], [0.9, 0.73], [1.4, 0.95], [2.2, 0.09], [2.7, 0.1], [2.7, -0.38], [2.7, -0.43], [2.7, -0.26]], "band's_warnings": ["neb_end_point"], "other_bands'_tops_eV": ["0.95", "1.78", "1.62 (unfinished)", "2.75 (unfinished)"], "moved_with_spin": false, "rise_in_the_cell's_pressure_from_start_to_top_GPa": 0.64}}], "run_times": ["a search for paths on the learned potential PET-MAD-S 1.6 (113 atoms): 4,276 s on 16 vCPUs (AMD EPYC).", "r²SCAN relaxations and elastic bands in our DFT code, for a guest in a void, 15 runs (113 atoms): 32 to 200 s each on one H100.", "searches for saddles and their ends with a learned potential, and not DFT, 7 runs (113 atoms): 82 to 139 s each on one shared H100.", "searches for lower electronic states, and single points in r²SCAN, PBEsol and RPBE, in our DFT code, 7 runs (112 to 113 atoms): 32 to 116 s each on one H100.", "a search for paths on the learned potential PET-MAD-S 1.6, 2 runs (113 atoms): 1,863 to 2,282 s each on 4 vCPUs (AMD EPYC, Intel Xeon).", "r²SCAN relaxation of an element's crystal in our DFT code (2 atoms): 12 s on 8 vCPUs (AMD EPYC).", "PBEsol relaxation of an element's crystal in our DFT code (2 atoms): 8 s on 8 vCPUs (AMD EPYC).", "RPBE relaxation of an element's crystal in our DFT code (2 atoms): 8 s on 8 vCPUs (AMD EPYC).", "searches for lower electronic states, and single points in r²SCAN, PBEsol and RPBE, in our DFT code, 3 runs (112 atoms): 28 to 33 s each on one H200."]}